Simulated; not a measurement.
{"formula": "MnFeSn4", "space_group": "I4/mcm", "property": "electric field gradients and quadrupole couplings", "method": {"name": "r²SCAN", "program": "dft", "known_error": "In our tests on 74 crystals, none a known magnet or with a U, 83 quadrupole couplings lay typically 10% from the measured ones, but small ones can be far off, and in four salts with nearly degenerate d orbitals Fe's Mössbauer splittings were mostly 1.6 to 3 times too large."}, "notes": ["The gradients are for atoms at rest. Vzz is the tensor's principal value of largest size. A coupling is the size of eQVzz/h, for the isotope's tabulated quadrupole moment Q (Stone, IAEA, INDC(NDS)-0833, 2021).", "Spin–orbit coupling is left out, which can move the gradients at and beside Sn. In our tests it moved some heavy elements' by next to nothing, and Bi's in Bi₂Se₃ by over half.", "The remaining notes are on the crystal's structure and ground state.", "r²SCAN puts the magnetic metals Cr, Fe and Co too low in energy beside many of their compounds, so one that has been made can seem unstable, most of all where that element is among its competing phases. r²SCAN puts grey tin, the reference for Sn, about 0.1 eV per atom too far below white tin, the metal (against the real difference in Mehl et al., arXiv:2010.07168). So a metal's formation energy can be about 0.1 eV too high for each Sn atom, as our fit to measured intermetallics also finds, with a wide scatter. That changes its energy above the hull only where elemental Sn is a competing phase.", "r²SCAN can give a metal moments that are too large, or that the real one lacks, and can choose the wrong order."], "caution": "Some of these results are doubtful; see the notes after them.", "structure": {"cell": {"a": 6.628, "c": 11.24}, "sites": [["Mn", "4c", 0, 0, 0], ["Fe", "4a", 0, 0, 0.25], ["Sn", "16l", 0.1597, 0.6597, 0.1345]], "relaxed_in": "r²SCAN", "starting_structure": "a calculated one from the Alexandria database"}, "values": {"sites": {"Mn": {"Vzz_1e21_V_per_m2": -4.53, "asymmetry": 0.22, "Vzz_axis": "along c (towards a neighbouring Fe)", "isotope": "55Mn", "quadrupole_coupling_size_MHz": 36.2, "highest_NQR_line_MHz": 10.7}, "Fe": {"Vzz_1e21_V_per_m2": -1.74, "asymmetry": 0.9}, "Sn": {"Vzz_1e21_V_per_m2": -10.5, "asymmetry": 0.39}}}, "ground_state": {"method": "r²SCAN", "program": "dft", "energy_above_hull_meV_per_atom": 93, "magnetic_order": "antiferromagnetic"}, "notes_on_the_results": {"notes": ["By Löwdin's projections, Mn's d orbitals hold 5.63 electrons, and dxy + dx²−y² − (dxz + dyz)/2 − dz² is −0.13, with z along the axis of Vzz. These counts move charge from anions to cations, so they compare only between sites with like neighbours, and to about 0.03 electron. A positive imbalance makes Vzz more positive, but uneven p orbitals, which aren't counted, often outweigh it.", "At Fe and Sn, a coarser mesh of k-points may change the gradient by up to a quarter, or by 0.04 × 10²¹ V/m² where it is small.", "The gradients are those of the magnetic state, whose order, uneven filling of the orbitals or slight distortion can give a site a gradient or an asymmetry that the structure's symmetry forbids. Where it makes a site's atoms differ, the largest is given. Vzz runs from −10.5 to −8.9 at Sn. An NQR line leaves out the hyperfine field of that order, which would split it.", "Where the asymmetry is near 1, Vzz's sign and axis say little.", "The remaining notes are on the crystal's structure and ground state.", "Another structure of this formula, one from the Materials Project in space group I422, lies 5 meV per atom below the crystal.", "In its magnetic order, a distortion strains the crystal by up to 0.3% and shifts atoms by up to 0.02 Å, which is averaged out in the structure that is given."]}, "run_times": {"this_property": ["r²SCAN single point with electric field gradients, 2 runs (24 atoms, spin-polarised): 55 s (192 k-points) and 1.7 min (392 k-points) on 16 vCPUs (AMD EPYC).", "r²SCAN single point (24 atoms, 216 k-points, spin-polarised): 94 s on 16 vCPUs (AMD EPYC).", "Together these used 67 vCPU-minutes."]}}